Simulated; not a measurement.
{"formula": "WNi2Rh", "space_group": "Pmmn", "property": "relaxed structure and formation energy", "method": {"name": "r²SCAN", "program": "dft", "known_error": "On alloys and other crystals with few anions or none in our tests, it missed measured formation enthalpies by 0.05 eV per atom and volumes by 1.5% on average. Its competing phases and elements may have used any of our builds. Put on one zero, their energies agreed within 0.13 meV per atom in nine of ten, but about one magnetic run in fifty ended in another state."}, "notes": ["A learned potential took the relaxation's first steps, and DFT finished it. No distortion of lower symmetry was looked for, except any that an order of spins or orbitals brings, so the crystal may be unstable against one.", "The values with spin–orbit coupling rest on a further run, with no atom moved. All the others leave it out.", "The hull is built from a list of measured and predicted phases of these elements, in the same method. Most of those were relaxed by a learned potential and then loosely by DFT, which in a few left the potential's cell as it was.", "In our tests the cohesive energies of 22 transition metals missed by 0.4 eV per atom on average, and a compound carries its elements' errors in proportion.", "The states at the Fermi level are averaged over about 0.1 eV.", "The formation energy is relative to bcc W, ferromagnetic fcc Ni and fcc Rh."], "values": {"formation_energy_eV_per_atom": -0.108, "energy_above_hull_meV_per_atom": 41, "cohesive_energy_eV_per_atom": 5.79, "band_gap_eV": 0.0, "states_at_fermi_level_per_eV_per_atom": 0.9, "unenhanced_sommerfeld_coefficient_mJ_per_K2_per_mol_of_atoms": 2.12, "density_g_per_cm3": 13.45, "volume_Å3_per_atom": 12.47, "magnetic_order": "none", "formation_energy_with_spin_orbit_eV_per_atom": -0.103, "band_gap_with_spin_orbit_eV": 0.0, "states_at_fermi_level_with_spin_orbit_per_eV_per_atom": 0.86, "dimensions_of_bonding": 3, "is_polar": false, "nearest_neighbours_Å": {"Ni–Ni": 2.55, "Ni–Rh": 2.57, "W–Ni": 2.57}, "neighbours": {"W": "8 Ni (2 at 2.57, 4 at 2.62 and 2 at 2.65 Å) and 4 Rh (2 at 2.59 and 2 at 2.60 Å) [anticuboctahedron]", "Ni": "4 Ni (2 at 2.55, 1 at 2.58 and 1 at 2.59 Å), 4 W (1 at 2.57, 2 at 2.62 and 1 at 2.65 Å) and 4 Rh (1 at 2.57, 2 at 2.62 and 1 at 2.64 Å) [anticuboctahedron]", "Rh": "8 Ni (2 at 2.57, 4 at 2.62 and 2 at 2.64 Å) and 4 W (2 at 2.59 and 2 at 2.60 Å) [anticuboctahedron]"}, "shortest_distances_of_other_pairs_Å": {"Rh–Rh": 3.66, "W–W": 3.67}, "lowest_mixture_of_other_formulas": [{"formula": "WNi3", "space_group": "Pmmn", "share_of_atoms": 0.5, "formation_energy_eV_per_atom": -0.068, "structure_is_by_analogy": true}, {"formula": "WNiRh2", "space_group": "Pmmn", "share_of_atoms": 0.5, "formation_energy_eV_per_atom": -0.228, "structure_is_from": "Alexandria"}], "energy_above_that_mixture_meV_per_atom": 40}, "structure": {"origin_choice": 2, "cell": {"a": 4.258, "b": 5.172, "c": 4.531}, "sites": [["W", "2a", 0.25, 0.25, 0.1651], ["Ni", "4e", 0.25, 0.5004, 0.6543], ["Rh", "2b", 0.25, 0.75, 0.1637]], "relaxed_in": "r²SCAN", "before_relaxation": {"source": "a calculated one from the Alexandria database", "space_group": "Pmmn", "origin_choice": 2, "cell": {"a": 4.306, "b": 5.226, "c": 4.585}, "sites": [["W", "2a", 0.25, 0.25, 0.1663], ["Ni", "4e", 0.25, 0.5008, 0.6556], ["Rh", "2b", 0.25, 0.75, 0.1643]]}}, "notes_on_the_results": {"notes": ["The crystal lies 41 meV per atom above another structure of this formula, one built by analogy with a form of WNi₂Ir, in space group Pnma. That structure has a formation energy of −0.149 eV per atom and 12.5 Å³ per atom, and is listed with 16 atoms in its primitive cell. On its own mesh of k-points, that structure's gap is zero in r²SCAN.", "No lower state came from starting with parallel or opposed spins."]}, "run_times": {"relaxation_and_ground_state": ["The learned potential PET-OMat, first guess at the structure, which DFT may not use (8 atoms): 8 s on 4 vCPUs (AMD EPYC).", "r²SCAN single point, 16 runs (8 atoms): from 13 s (336 k-points, light settings) to 47 s (300 k-points, spin-polarised, light settings) on 4 vCPUs (Intel Xeon), summing to 7.4 min.", "r²SCAN single point, 2 runs (16 atoms, 168 k-points, spin-polarised, light settings): 17 to 21 s each on 16 vCPUs (Intel Xeon).", "r²SCAN relaxation (8 atoms, 360 k-points, 5 steps): 13 s on 16 vCPUs (Intel Xeon).", "r²SCAN single point with band energies (8 atoms, 480 k-points, bands at 360 k-points): 10 s on 16 vCPUs (Intel Xeon).", "r²SCAN single point with density of states (8 atoms, 216 k-points, 1,728-point k-mesh for the density of states): 35 s on 4 vCPUs (Intel Xeon).", "r²SCAN+SOC single point with density of states (8 atoms, 216 k-points, 1,728-point k-mesh for the density of states): 34 s on 16 vCPUs (Intel Xeon).", "Together these used 58 vCPU-minutes."]}}